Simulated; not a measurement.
{"film": "amorphous WO₃", "guest": "Sr", "method": "Plane-wave PAW DFT in our DFT code, at Γ, in fixed periodic cells with one added atom of the guest. Many starts were proposed by a learned potential, and r²SCAN found every structure here, with a cutoff of 330 eV, coarse grids and a held total spin. Energies are single points at those structures, with a free spin and the program's search for lower electronic states, in r²SCAN, r²SCAN+rVV10 and PBEsol at 570 eV, and in HSE06 and DD-PBE0 at 510 eV. (The cutoffs are smooth, and the program's warnings quote their upper ends, 10% higher.) Another method may prefer another site, spin or path than r²SCAN's. DD-PBE0 is PBE0 with 1/ε∞ of exact exchange, here 0.29. A full shell with a wide gap was tested for a magnetic state only in r²SCAN. There is no spin–orbit coupling, and no thermal or zero-point term. A cell's highest filled and lowest empty Kohn–Sham levels are given where they lie at the guest, shifted for its images, which can put them outside the gap.", "cells": "The film is modelled by 6 periodic cells, with no surface, which were chosen from 7 for a low energy and a wide gap. First the learned potential PET-MAD-S 1.6 quenched them from the melt at a median rate of about 70 K/ps, with springs to keep hot anions from pairing. r²SCAN, in an earlier build of our DFT code, then aged each by keeping whichever of over 100 local disturbances lowered it, and r²SCAN+rVV10 relaxed it to zero stress. The cells that are wide enough to use are open ones, with large voids and many terminal O. This record uses 2 of them.", "check_against_measurements": "We found no measured energy of solution or charge level to check these against. Ten ions' bonds in silica, two silicate glasses and As₂Se₃ were a mean of 3.7% from those in X-ray absorption, and mostly too long, which missed our mark of 3%. The measured ions have compensating charges nearby, which these lack, and six are in a glass of another composition.", "known_errors": "Cells scatter by a median 0.14 eV, and in 10 trials another seed's first search moved the stablest energy by a mean of 0.15 eV (each about 6% of a typical one), and at worst by 0.65 eV. In cells four times as large, 9 energies at charge +1 moved by a mean of 0.02 eV (about 1%), 16 at +2 by 0.10 eV (2%), and 10 at higher charges by 0.25 eV (5%), and at worst by 0.53 eV. About a tenth of charged sites have a potential that is centred away from the guest, and can be further off. VASP's r²SCAN, at the same structures, differed from 21 energies of solution by a mean of 0.04 eV (1.5%). A search twice as hard found a site over 0.1 eV lower for 16 of 81 charges, and ended that much higher for 3. Real films have rarer and deeper sites, and other defects, than a few small cells do, and their density may differ.", "film_alone": {"atoms_in_a_cell": {"O": 81, "W": 27}, "density_g_per_cm3": 5.0, "gap_at_Γ_eV": {"r²SCAN": 2.71, "r²SCAN+rVV10": 2.71, "PBEsol": 2.35, "HSE06": 3.7, "DD-PBE0": 4.81}}, "definitions": "An energy of solution is that of moving one atom from its own crystal (fcc Sr, relaxed in each semilocal method on a dense mesh), or from the vacuum, to the lowest site found in a cell. Any electrons go to or from the middle of that method's gap. A real contact sets another Fermi level, and each eV higher adds the charge × 1 eV, so a negative energy needn't mean that the metal dissolves. A charge is the whole cell's, and needn't be the guest's oxidation state. Its images are corrected by Kumagai and Oba's scheme. Charges from 0 to +2 were tried. A learned potential relaxed over 100 starts in a cell, in its voids and its bonds, and at each charge r²SCAN relaxed the lowest few and some others. In cell 2 r²SCAN also started from low sites found there for Ca and Ag. The guest replaces no atom, so a slow reaction with the film could end lower. A charge has values only if r²SCAN leaves no loose electron, hole or spin in the film in at least half of the cells, though the film's own bonds may take up or give a pair of electrons. A level under 0 or over the gap lies in a band. Two of the film's atoms count as bonded up to 0.33 Å over their covalent radii's sum, unless both are Si, Ge, B or P and they share two or more N, O or C neighbours. A bond is listed as broken or made only if their distance also changes by over 0.5 Å, and a metal's contacts with metals, Si or Ge aren't listed.", "stablest_charge_at_mid-gap": {"r²SCAN": "+2", "r²SCAN+rVV10": "+2", "PBEsol": "+2", "HSE06": "+2", "DD-PBE0": "+2"}, "its_mean_energy_of_solution_eV": {"from_its_crystal": {"r²SCAN": -8.63, "r²SCAN+rVV10": -8.67, "PBEsol": -8.02}, "from_the_free_atom": {"r²SCAN": -10.46, "r²SCAN+rVV10": -10.65, "PBEsol": -9.83, "HSE06": -10.56, "DD-PBE0": -10.79}}, "methods_agree_on": {"the_sign_from_its_crystal": true, "the_sign_from_the_free_atom": true}, "by_charge": {"+2": {"mean_from_its_crystal_eV": {"r²SCAN": -8.63, "r²SCAN+rVV10": -8.67, "PBEsol": -8.02}, "mean_from_the_free_atom_eV": {"r²SCAN": -10.46, "r²SCAN+rVV10": -10.65, "PBEsol": -9.83, "HSE06": -10.56, "DD-PBE0": -10.79}, "r²SCAN_lowest_sites": {"cell 1": {"from_its_crystal_eV": -8.42, "charge_correction_in_that_eV": 0.56, "film's_bonds_changed": "none", "neighbours_Å": "O 2.40, O 2.44, O 2.44, O 2.47", "guest's_Bader_charge_e": 1.76, "cell's_moment_μB": 0, "atoms_within_3.6_Å_of_the_guest_xyz": "O -0.14 1.70 1.70; O 0.20 -2.27 -0.89; O -1.41 1.54 -1.26; O -1.84 -0.74 1.48"}, "cell 2": {"from_its_crystal_eV": -8.83, "charge_correction_in_that_eV": 0.4, "film's_bonds_changed": {"broken": {"W–O": 2}, "made": {"W–O": 1}}, "neighbours_Å": "O 2.43, O 2.54, O 2.54, O 2.55, O 2.65, O 2.91", "guest's_Bader_charge_e": 1.77, "cell's_moment_μB": 0, "atoms_within_3.6_Å_of_the_guest_xyz": "O 0.74 2.09 -1.00; O -1.84 -1.48 -0.91; O -2.27 1.05 -0.43; O 2.35 -0.29 -0.95; O -1.42 0.89 2.06; O 0.53 -2.49 -1.42"}}}}, "charges_with_no_value": {"0": "In r²SCAN an electron lies in the film, away from the guest, in most or all of the cells.", "+1": "In r²SCAN an electron lies in the film, away from the guest, in most or all of the cells."}, "run_times": ["the guest's starting places, by geometry alone, 2 runs: 8 to 9 s each on 4 vCPUs (AMD EPYC 9755).", "relaxations with a learned potential, and not DFT, 12 runs (109 atoms): 5 to 22 s each on one shared H100.", "relaxations at each charge, in r²SCAN at the searches' cutoff, in our DFT code, 2 runs (109 atoms): 50 to 57 s each on one H100.", "single points in r²SCAN, then r²SCAN+rVV10, then PBEsol, with the search for lower states, in our DFT code, 4 runs (108 to 109 atoms): 149 to 283 s each on 8 vCPUs (AMD EPYC, AMD EPYC 9755).", "single points in HSE06, then DD-PBE0, with the search for lower states, in our DFT code, 2 runs (108 atoms): 16 to 29 s each on one H200.", "relaxations of the film with the guest taken out, in r²SCAN at the searches' cutoff, in our DFT code, 2 runs (108 atoms): 117 to 166 s each on 4 vCPUs (AMD EPYC 9755).", "single points in HSE06, then DD-PBE0, with the search for lower states, in our DFT code, 2 runs (109 atoms): 17 to 29 s each on one H100.", "relaxations at each charge, in r²SCAN at the searches' cutoff, in our DFT code, 2 runs (109 atoms): 3 to 284 s each on 4 vCPUs (AMD EPYC 9755).", "single points in r²SCAN, with the search for lower states, in our DFT code (108 atoms): 188 s on 8 vCPUs (AMD EPYC 9755).", "the free atom in r²SCAN, in our DFT code (1 atoms): 42 s on 8 vCPUs (AMD EPYC).", "the free atom in r²SCAN+rVV10, in our DFT code (1 atoms): 44 s on 8 vCPUs (AMD EPYC).", "the free atom in PBEsol, in our DFT code (1 atoms): 8 s on 8 vCPUs (AMD EPYC).", "the free atom in HSE06, in our DFT code (1 atoms): 36 s on 8 vCPUs (AMD EPYC).", "the free atom in DD-PBE0, in our DFT code (1 atoms): 58 s on 8 vCPUs (AMD EPYC 9755).", "the guest's own crystal, relaxed in r²SCAN, in our DFT code (1 atoms): 41 s on 8 vCPUs (AMD EPYC).", "the guest's own crystal, relaxed in r²SCAN+rVV10, in our DFT code (1 atoms): 44 s on 8 vCPUs (AMD EPYC).", "the guest's own crystal, relaxed in PBEsol, in our DFT code (1 atoms): 12 s on 8 vCPUs (AMD EPYC)."]}